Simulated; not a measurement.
{"formula": "NaSCN", "space_group": "Pnma", "property": "band gap under pressure", "method": {"name": "r²SCAN, from cells of slightly less and more volume with the shape and atoms relaxed, at 0 K", "program": "dft", "known_error": "In our tests of r²SCAN on nine mostly stiff crystals without moments, the gap's dE/d ln V was on average 1.0 eV from the measured one and its dE/dP 7 meV per GPa, though a soft crystal's error per GPa can be many times that."}, "notes": ["The remaining notes are on the crystal's structure and ground state.", "The gap in r²SCAN is typically 20 to 30% too narrow, by our tests."], "caution": "Some of these results are doubtful; see the notes after them.", "structure": {"cell": {"a": 13.343, "b": 4.019, "c": 5.614}, "sites": [["Na", "4c", 0.1047, 0.25, 0.0597], ["C", "4c", 0.3844, 0.25, 0.1244], ["N", "4c", 0.4338, 0.25, 0.2985], ["S", "4c", 0.3145, 0.25, 0.8867]], "relaxed_in": "r²SCAN", "starting_structure": "a measured one from the Crystallography Open Database"}, "values": {"gap_slope_with_pressure_meV_per_GPa": -49.6, "gap_slope_with_log_volume_eV": 0.86, "least_direct_gap_slope_with_log_volume_eV": 0.34, "hydrostatic_bulk_modulus_GPa": 17.2}, "ground_state": {"method": "r²SCAN", "program": "dft", "energy_above_hull_meV_per_atom": 60, "band_gap_eV": 4.58, "magnetic_order": "none"}, "notes_on_the_results": {"notes": ["With 2% less and more volume (steps of 0.02 in ln V), and the shape and atoms relaxed, the pressure changes by +0.35 and −0.34 GPa, which is a bulk modulus of 17.2 GPa. Each 1% of volume changes a by 0.29%, b by 0.38% and c by 0.33%.", "The r²SCAN gap changes by −16 meV when squeezed and by +18 meV when stretched, so dE/d ln V is 0.86 eV and dE/dP is −49.6 meV per GPa.", "The least direct gap changes by −6 meV when squeezed and by +8 meV when stretched, so its dE/d ln V is 0.34 eV and its dE/dP is −19.5 meV per GPa.", "A slope of under 1 eV in the volume is within the method's error, so even its sign is unsure.", "The remaining notes are on the crystal's structure and ground state.", "Learned potentials relaxed some other structures of this formula and put them higher, and DFT didn't calculate them, so one may still be lower."]}, "run_times": {"this_property": ["r²SCAN relaxation in a fixed cell, 8 runs (16 atoms, 140 k-points): from 8 s (2 steps) to 13 s (6 steps) on 16 vCPUs (AMD EPYC), summing to 85 s.", "r²SCAN single point with band energies, 3 runs (16 atoms, 32 k-points, bands at 35 k-points): 15 to 16 s each on 4 vCPUs (AMD EPYC), summing to 47 s.", "Together these used 26 vCPU-minutes."]}}